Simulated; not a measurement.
{"formula": "La4IrGa12", "space_group": "Im-3m", "property": "orbital make-up of the electronic states", "method": {"name": "r²SCAN, with Löwdin's projections of the states", "program": "our DFT code", "known_error": "In our tests on 61 crystals, our DFT code and VASP agreed within 0.05 eV on a centre and 1 point on a share nine times in ten, but another choice of orbitals often changes a share by 10 to 60% of itself, and typically moves a centre by 0.1 eV, or by 0.3 for an early metal's d and 0.7 for a metal's p."}, "notes": ["Our DFT code projects the states on free atoms' orbitals, made orthogonal by Löwdin's method, and our own script averages over energy, so counts and shares are approximate.", "A shell's centre is the mean energy of the middle 80% of its filled states, over all its element's atoms, and its marks are the means around their 10% and 90% points. Its count includes its share of the bonds, so a formally empty shell has one too.", "Energies are from the Fermi level, and states are counted down to −12 eV, or −17 for La 5d, Ga 4s and Ga 4p. A shell may have gaps between its marks, so its centre is a mean and needn't be a level. Weight in a distant band can pull a mark far out, and the centre too.", "Densities of states are of both spins, and are converged to about 5%, except beside narrow peaks and in dips. Those at the Fermi level are averaged over about 0.1 eV, so beside a steep edge they take in its tail.", "The rest of the states lies in shells that aren't named, such as most elements' outer s, or in no orbital, as between the atoms. Most metals' empty p shells aren't projected on, so their neighbours' counts and shares take in part of that weight.", "The d shell of La is wide enough to take in part of the neighbours' states, so its weight in the filled states and at the Fermi level can be too high.", "The f shell of La is empty in the free atom, so its count is mixed in from other states, and its weight in the filled states and at the Fermi level depends much on the projection.", "These states are calculated without spin–orbit coupling, which would split Ir 5d."], "values": {"filled_shells": {"La 5d": {"electrons_per_atom": 2.5, "centre_eV": -2.48, "lower_mark_eV": -6.6, "upper_mark_eV": -0.5}, "La 4f": {"electrons_per_atom": 0.2, "centre_eV": -1.44, "lower_mark_eV": -4.8, "upper_mark_eV": -0.2}, "Ir 5d": {"electrons_per_atom": 8.0, "centre_eV": -2.59, "lower_mark_eV": -4.5, "upper_mark_eV": -1.1}, "Ga 4s": {"electrons_per_atom": 1.1, "centre_eV": -5.89, "lower_mark_eV": -8.7, "upper_mark_eV": -2.7}, "Ga 4p": {"electrons_per_atom": 1.9, "centre_eV": -2.95, "lower_mark_eV": -9.8, "upper_mark_eV": -0.5}}, "states_at_the_fermi_level_per_eV_per_atom": 0.36, "mean_states_per_eV_per_atom_in_ranges_from_the_fermi_level": {"−1.5 to 0 eV": 0.59, "−0.3 to 0 eV": 0.52, "0 to 0.3 eV": 0.32, "0 to 1.5 eV": 0.35}, "shares_at_the_fermi_level_percent": {"Ga 4p": 46, "La 5d": 24, "Ga 4s": 11, "Ir 5d": 8, "La 4f": 7, "the rest": 4}, "states_at_the_fermi_level_per_eV_per_atom_of_its_element": {"La 5d": 0.38, "La 4f": 0.1, "Ir 5d": 0.47, "Ga 4s": 0.057, "Ga 4p": 0.24}}, "structure": {"cell": {"a": 8.866}, "sites": [["La", "8c", 0.25, 0.25, 0.25], ["Ir", "2a", 0, 0, 0], ["Ga", "12d", 0.25, 0, 0.5], ["Ga", "12e", 0.2921, 0, 0]], "relaxed_in": "r²SCAN", "starting_structure": "a calculated one from the Alexandria database"}, "ground_state": {"method": "r²SCAN", "program": "our DFT code", "energy_above_hull_meV_per_atom": 99, "magnetic_order": "none"}, "notes_on_the_results": {"notes": ["Within 1.5 eV of the Fermi level the density of states, per eV and atom and averaged over about 0.1 eV, is highest (0.87) at −1.30 eV. Within 1.5 eV of the Fermi level it is lowest (0.24) at +0.50 eV."]}, "run_times": {"this_property": ["Our DFT code, r²SCAN single point with density of states (17 atoms, 6×6×6 k-mesh, 11×11×11 k-mesh for the density of states): 25 s on 16 vCPUs (AMD EPYC)."]}}